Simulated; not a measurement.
{"formula": "AsTe", "space_group": "P-1", "property": "electric field gradients and quadrupole couplings", "method": {"name": "r²SCAN+rVV10", "program": "dft", "known_error": "These runs use's own PAW data, which differ from the ground state's."}, "notes": ["The gradients are for atoms at rest. Vzz is the tensor's principal value of largest size. A coupling is the size of eQVzz/h, for the isotope's tabulated quadrupole moment Q (Stone, IAEA, INDC(NDS)-0833, 2021).", "Spin–orbit coupling is left out, which can move the gradients at and beside Te. In our tests it moved some heavy elements' by next to nothing, and Bi's in Bi₂Se₃ by over half."], "caution": "Some of these results are doubtful; see the notes after them.", "values": {"sites": {"As": {"Vzz_1e21_V_per_m2": -12.3, "asymmetry": 0.67, "Vzz_axis": "at 34° to its shortest bond (to As)", "isotope": "75As", "quadrupole_coupling_size_MHz": 92.3, "highest_NQR_line_MHz": 49.4}, "Te": {"Vzz_1e21_V_per_m2": -68.2, "asymmetry": 0.27}}}, "structure": {"cell": {"a": 4.704, "b": 4.575, "c": 6.031, "alpha": 90.27, "beta": 77.63, "gamma": 80.3}, "sites": [["As", "2i", 0.1588, 0.1824, 0.4236], ["Te", "2i", 0.382, 0.2123, 0.7872]], "relaxed_in": "r²SCAN+rVV10", "starting_structure": "a calculated one from the Alexandria database"}, "ground_state": {"method": "r²SCAN+rVV10", "program": "dft", "energy_above_hull_meV_per_atom": 85, "magnetic_order": "none"}, "notes_on_the_results": {"notes": ["By Löwdin's projections in the DFT code, As's p orbital along the axis of Vzz holds 1.17 electrons, and the two across it 0.98 each on average. These counts move charge from anions to cations, so they compare only between sites with like neighbours, and to about 0.03 electron. In our tests an imbalance of under 0.2 electron followed the gradient poorly.", "At Te, a coarser mesh of k-points may change the gradient by up to a quarter, or by 0.04 × 10²¹ V/m² where it is small.", "The remaining notes are on the crystal's structure and ground state.", "Another structure of this formula, one built by analogy with a form of SbTe, in space group P-3m1, whose strongest bonds, judged by their lengths, form layers, lies 48 meV per atom below the crystal.", "The ground state's bands, in r²SCAN+rVV10, touch or overlap only slightly, and that functional can close a real gap."]}, "run_times": {"this_property": ["r²SCAN+rVV10 single point with electric field gradients (4 atoms, 9,000 k-points): 5.3 min on 16 vCPUs (Intel Xeon).", "r²SCAN+rVV10 single point with electric field gradients on a coarser k-mesh as a check (4 atoms, 3,388 k-points): 36 s on 16 vCPUs (Intel Xeon).", "r²SCAN+rVV10 single point (4 atoms, 320 k-points): 24 s on 4 vCPUs (AMD EPYC).", "Together these used 96 vCPU-minutes."]}}